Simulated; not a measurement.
{"formula": "SbAsS3", "space_group": "Pnma", "property": "band gap", "method": {"name": "HSE06, without phonons or spin–orbit coupling, but for the values that name the coupling", "program": "dft", "known_error": "In our tests on 150 semiconductors to which it gave 1 to 4 eV, HSE06 missed the measured gap by 0.3 eV on average, and was up to about 1 eV too narrow in ionic ones."}, "notes": ["HSE06's band edges were sought on its k-mesh, at points where the ground state's bands lie at or near their edges, and where its own levels pointed to a narrower gap. So a place that symmetry doesn't fix is usually taken from those bands, and is only rough.", "The change that spin–orbit coupling makes to the gap is from HSE06 made self-consistent with it.", "Coordinates of k are in the reciprocal axes of the conventional cell."], "structure": {"cell": {"a": 11.289, "b": 3.71, "c": 11.301}, "sites": [["Sb", "4c", 0.175, 0.25, 0.025], ["As", "4c", 0.0451, 0.25, 0.6256], ["S", "4c", 0.1185, 0.25, 0.4399], ["S", "4c", 0.3207, 0.25, 0.196], ["S", "4c", 0.4353, 0.25, 0.6268]], "relaxed_in": "r²SCAN+rVV10", "starting_structure": "a calculated one from the Alexandria database"}, "values": {"band_gap_eV": 1.9, "gap_type": "indirect", "valence_top_at": "near k = (0.04, 0.1, 0.5)", "conduction_bottom_at": "Γ", "least_direct_gap_eV": 2.02, "least_direct_gap_at": "Γ", "band_gap_with_spin_orbit_eV": 1.87, "least_direct_gap_with_spin_orbit_eV": 1.98}, "measured": ["Measured on As20Sb20S60 (amorphous): optical gap 1.93 eV (film, 298 K, indirect allowed Tauc fit, as-prepared, optical transmission).", "Measured on As20Sb20S60 (amorphous): optical gap 1.87 eV (film, 298 K, indirect allowed Tauc fit, after 532 nm laser illumination, optical transmission)."], "ground_state": {"method": "r²SCAN+rVV10", "program": "dft", "energy_above_hull_meV_per_atom": 36, "band_gap_eV": 1.49, "band_gap_with_spin_orbit_eV": 1.46, "magnetic_order": "none"}, "run_times": {"this_property": ["HSE06 single point with band energies (20 atoms, 32 k-points, bands at 4 k-points): 33 s on 32 vCPUs (AMD EPYC).", "HSE06 single point with band energies (20 atoms, 12 k-points, bands at 1 k-point): 17 s on 16 vCPUs (AMD EPYC).", "HSE06+SOC single point with band energies (20 atoms, 12 k-points, bands at 1 k-point): 80 s on 32 vCPUs (AMD EPYC).", "Together these used 65 vCPU-minutes."]}}